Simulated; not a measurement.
{"material": "monolayer WS₂ on TiS₂", "family": "contacts to monolayer semiconductors", "design": {"channel": "WS2", "contact": "TiS2", "face": null}, "system": "monolayer WS₂ on TiS₂", "channel": "WS₂", "contact": "TiS₂", "contact_structure": "1T", "contact_face": "(0001)", "method": "One unstrained sheet on a slab of the contact, relaxed in r²SCAN+rVV10 by our DFT code, with 0.1 eV of Gaussian smearing, from a structure that the learned potential PET-MAD had chosen and relaxed. The free sheet's HSE06 band edges, with spin–orbit shifts from r²SCAN in VASP, are placed by the electrostatic potential at the sheet's innermost atoms. The values are the cells' weighted mean.", "check_against_measurements": {"summary": "Against published spectra of 18 monolayers on clean conductors (such as those of Bruix et al.), hole barriers were 0.20 eV off (root mean square, and 0.64 at worst), and the change from one channel to another 0.13 eV off, while three monolayer transistors' electron barriers (Xing et al. and Liu et al.) were 0.16 to 0.63 eV under the calculated ones. The change from one contact to another is much less sure: in those spectra it was 0.23 eV off, no better than predicting no change (0.20), and in devices, mostly of thicker flakes that were calculated as one sheet, it was 0.34 eV off against 0.42, a gain that rests on one laboratory's series, with only 5 of 14 large calculated changes measured at half their size or more. One more measured contact gave no result, as its relaxation didn't settle. A later comparison, with one spectrum each of MoSSe, WSSe, PtTe₂, phosphorene, arsenene and PbI₂ (such as that of Sakano et al.), was worse: their hole barriers were 0.38 eV off (0.73 for phosphorene), and a change of channel 0.41 eV, against 0.73 for predicting none. Beyond those, only the dichalcogenides of Mo and W, PtSe₂, InSe and GaSe were compared. The other properties, the metallic compounds and most of the other contacts weren't.", "properties": {"electron barrier": {"bar": "missed, with an error of 0.23 eV in a change of contact in spectra, against 0.20 for predicting no change, though it met the bar in devices and, over all the spectra, for a change of channel", "least_change_taken_as_resolved": "0.45 eV"}, "hole barrier": {"bar": "missed, with an error of 0.23 eV in a change of contact in spectra, against 0.20 for predicting no change, though it met the bar in devices and, over all the spectra, for a change of channel", "least_change_taken_as_resolved": "0.45 eV"}}, "failed": {"a barrier's change between two contacts, against spectra": "an error in a change of 0.23 eV, against a bar of 0.40 and 0.20 for predicting no change, though it beat that against devices"}}, "limits": "This is an ideal, clean and static contact to an undoped sheet, unlike a metal that is evaporated straight onto one. The free sheet's edges are moved rigidly, which leaves out the contact's screening of the gap and the mixing of their states. Barriers read from transistors can be far lower. Only pure Fe, Co and Ni have spin, and no charge density wave is looked for. The sheet can shift one thin slab's work function by up to about 0.3 eV.", "definitions": "The electron barrier is the sheet's conduction edge less the Fermi level, and the hole barrier the Fermi level less its valence edge. The spacing is between the two facing planes of atoms. The work of separation parts the two without letting either relax.", "free_sheet": {"structure": "2H", "lattice_A": [3.17, 3.17], "ionisation_energy_eV": 5.89, "electron_affinity_eV": 3.823}, "values": {"electron_barrier_eV": 1.901, "hole_barrier_eV": 0.166, "work_function_of_slab_underside_eV": 5.951, "vacuum_level_change_on_adding_sheet_eV": -0.219, "rigid_work_of_separation_J_per_m2": 0.281, "spacing_between_outer_planes_A": 3.322}, "cells": [{"contact_thickness": "2 layers", "contact_strains": [0.0128, 0.0128], "area_A2": 165.3, "weight": 0.719, "values": {"electron_barrier_eV": 1.909, "hole_barrier_eV": 0.158, "work_function_of_slab_underside_eV": 5.97, "vacuum_level_change_on_adding_sheet_eV": -0.23, "rigid_work_of_separation_J_per_m2": 0.277, "spacing_between_outer_planes_A": 3.328}, "largest_force_eV_per_A": 0.016, "structure_from_learned_potential": {"cell_A": [[-11.093, 8.235, 0.0], [-1.585, -13.725, 0.0], [0.0, 0.0, 29.018]], "symbols": ["W", "S", "S", "W", "S", "S", "W", "S", "S", "W", "S", "S", "W", "S", "S", "W", "S", "S", "W", "S", "S", "W", "S", "S", "W", "S", "S", "W", "S", "S", "W", "S", "S", "W", "S", "S", "W", "S", "S", "W", "S", "S", "W", "S", "S", "W", "S", "S", "W", "S", "S", "W", "S", "S", "W", "S", "S", "S", "S", "S", "S", "S", "S", "S", "S", "S", "S", "S", "S", "S", "S", "S", "S", "Ti", "Ti", "Ti", "Ti", "Ti", "Ti", "Ti", "Ti", "Ti", "Ti", "Ti", "Ti", "Ti", "Ti", "Ti", "Ti", "S", "S", "S", "S", "S", "S", "S", "S", "S", "S", "S", "S", "S", "S", "S", "S", "S", "S", "S", "S", "S", "S", "S", "S", "S", "S", "S", "S", "S", "S", "S", "S", "Ti", "Ti", "Ti", "Ti", "Ti", "Ti", "Ti", "Ti", "Ti", "Ti", "Ti", "Ti", "Ti", "Ti", "Ti", "Ti", "S", "S", "S", "S", "S", "S", "S", "S", "S", "S", "S", "S", "S", "S", "S", "S"], "positions_A": [[-16.286, -4.651, 20.452], [-16.289, -2.82, 22.016], [-16.291, -2.817, 18.891], [-17.874, -1.904, 20.453], [-17.871, -0.073, 22.015], [-17.868, -0.073, 18.889], [-19.456, 0.839, 20.452], [-19.456, 2.669, 22.015], [-19.458, 2.668, 18.887], [-11.53, -7.395, 20.457], [-11.53, -5.564, 22.018], [-11.523, -5.567, 18.892], [-13.116, -4.653, 20.454], [-13.118, -2.821, 22.017], [-13.119, -2.827, 18.892], [-14.703, -1.909, 20.455], [-14.701, -0.074, 22.016], [-14.694, -0.079, 18.9], [-16.286, 0.841, 20.452], [-16.286, 2.67, 22.013], [-16.284, 2.668, 18.885], [-17.873, 3.581, 20.452], [-17.872, 5.414, 22.016], [-17.877, 5.413, 18.899], [-19.459, 6.331, 20.455], [-19.456, 8.162, 22.016], [-19.448, 8.163, 18.892], [-9.946, -4.649, 20.454], [-9.949, -2.819, 22.017], [-9.949, -2.817, 18.89], [-11.534, -1.907, 20.454], [-11.532, -0.075, 22.015], [-11.529, -0.081, 18.888], [-13.113, 0.84, 20.452], [-13.118, 2.671, 22.014], [-13.114, 2.67, 18.885], [-14.702, 3.583, 20.449], [-14.703, 5.413, 22.014], [-14.702, 5.411, 18.886], [-16.286, 6.327, 20.453], [-16.285, 8.158, 22.015], [-16.281, 8.153, 18.891], [-17.868, 9.075, 20.454], [-17.87, 10.904, 22.017], [-17.87, 10.903, 18.888], [-9.948, 0.84, 20.452], [-9.949, 2.669, 22.016], [-9.951, 2.67, 18.89], [-11.534, 3.584, 20.454], [-11.534, 5.416, 22.017], [-11.531, 5.421, 18.899], [-13.12, 6.331, 20.453], [-13.118, 8.16, 22.016], [-13.114, 8.16, 18.888], [-8.364, 3.58, 20.455], [-8.361, 5.413, 22.017], [-8.362, 5.405, 18.896], [-8.322, 6.203, 15.588], [-8.716, 2.762, 15.6], [-5.548, 4.132, 15.602], [-9.122, -0.678, 15.59], [-5.949, 0.704, 15.6], [-2.764, 2.07, 15.591], [-9.506, -4.106, 15.597], [-6.335, -2.727, 15.582], [-3.168, -1.352, 15.6], [-0.01, 0.014, 15.594], [-6.74, -6.162, 15.599], [-3.568, -4.788, 15.606], [-0.393, -3.424, 15.586], [-3.969, -8.22, 15.579], [-0.793, -6.847, 15.598], [-1.188, -10.271, 15.593], [-7.515, 4.351, 14.203], [-7.914, 0.922, 14.203], [-4.743, 2.294, 14.208], [-8.309, -2.508, 14.19], [-5.136, -1.137, 14.2], [-1.968, 0.236, 14.183], [-8.707, -5.938, 14.187], [-5.532, -4.571, 14.202], [-2.368, -3.195, 14.204], [-10.288, 6.412, 14.193], [-5.934, -7.998, 14.194], [-2.76, -6.625, 14.2], [-10.686, 2.979, 14.194], [-3.16, -10.057, 14.188], [-11.082, -0.453, 14.189], [-11.478, -3.882, 14.208], [-7.927, -7.766, 12.805], [-6.737, 2.531, 12.812], [-5.157, -9.824, 12.808], [-7.132, -0.897, 12.809], [-3.968, 0.474, 12.807], [-2.374, -11.88, 12.803], [-7.527, -4.332, 12.804], [-4.357, -2.96, 12.81], [-1.192, -1.59, 12.804], [-10.702, -5.7, 12.805], [-4.756, -6.388, 12.808], [-1.589, -5.018, 12.809], [-9.508, 4.588, 12.808], [-1.984, -8.446, 12.804], [-9.904, 1.159, 12.805], [-10.305, -2.277, 12.804], [-8.32, 6.176, 9.785], [-8.716, 2.745, 9.785], [-5.547, 4.117, 9.785], [-9.112, -0.686, 9.785], [-5.943, 0.686, 9.785], [-2.773, 2.059, 9.785], [-9.509, -4.117, 9.785], [-6.339, -2.745, 9.785], [-3.17, -1.372, 9.785], [0.0, 0.0, 9.785], [-6.735, -6.176, 9.785], [-3.566, -4.804, 9.785], [-0.396, -3.431, 9.785], [-3.962, -8.235, 9.785], [-0.792, -6.862, 9.785], [-1.189, -10.293, 9.785], [-7.528, 4.346, 8.393], [-7.924, 0.915, 8.393], [-4.754, 2.287, 8.393], [-8.32, -2.516, 8.393], [-5.15, -1.144, 8.393], [-1.981, 0.229, 8.393], [-8.716, -5.947, 8.393], [-5.547, -4.575, 8.393], [-2.377, -3.202, 8.393], [-10.301, 6.405, 8.393], [-5.943, -8.006, 8.393], [-2.773, -6.634, 8.393], [-10.697, 2.974, 8.393], [-3.17, -10.065, 8.393], [-11.093, -0.458, 8.393], [-11.49, -3.889, 8.393], [-7.924, -7.777, 7.0], [-6.735, 2.516, 7.0], [-5.15, -9.836, 7.0], [-7.132, -0.915, 7.0], [-3.962, 0.458, 7.0], [-2.377, -11.895, 7.0], [-7.528, -4.346, 7.0], [-4.358, -2.974, 7.0], [-1.189, -1.601, 7.0], [-10.697, -5.719, 7.0], [-4.754, -6.405, 7.0], [-1.585, -5.032, 7.0], [-9.509, 4.575, 7.0], [-1.981, -8.464, 7.0], [-9.905, 1.144, 7.0], [-10.301, -2.287, 7.0]]}, "structure_after_dft": {"cell_A": [[-11.093, 8.235, 0.0], [-1.585, -13.725, 0.0], [0.0, 0.0, 29.018]], "symbols": ["W", "S", "S", "W", "S", "S", "W", "S", "S", "W", "S", "S", "W", "S", "S", "W", "S", "S", "W", "S", "S", "W", "S", "S", "W", "S", "S", "W", "S", "S", "W", "S", "S", "W", "S", "S", "W", "S", "S", "W", "S", "S", "W", "S", "S", "W", "S", "S", "W", "S", "S", "W", "S", "S", "W", "S", "S", "S", "S", "S", "S", "S", "S", "S", "S", "S", "S", "S", "S", "S", "S", "S", "S", "Ti", "Ti", "Ti", "Ti", "Ti", "Ti", "Ti", "Ti", "Ti", "Ti", "Ti", "Ti", "Ti", "Ti", "Ti", "Ti", "S", "S", "S", "S", "S", "S", "S", "S", "S", "S", "S", "S", "S", "S", "S", "S", "S", "S", "S", "S", "S", "S", "S", "S", "S", "S", "S", "S", "S", "S", "S", "S", "Ti", "Ti", "Ti", "Ti", "Ti", "Ti", "Ti", "Ti", "Ti", "Ti", "Ti", "Ti", "Ti", "Ti", "Ti", "Ti", "S", "S", "S", "S", "S", "S", "S", "S", "S", "S", "S", "S", "S", "S", "S", "S"], "positions_A": [[-16.285, -4.649, 20.446], [-16.289, -2.82, 22.011], [-16.291, -2.815, 18.887], [-17.873, -1.902, 20.448], [-17.871, -0.074, 22.011], [-17.87, -0.072, 18.884], [-19.456, 0.839, 20.447], [-19.456, 2.668, 22.01], [-19.457, 2.67, 18.882], [-11.53, -7.395, 20.452], [-11.528, -5.564, 22.011], [-11.525, -5.566, 18.886], [-13.114, -4.653, 20.447], [-13.117, -2.824, 22.011], [-13.121, -2.825, 18.886], [-14.702, -1.907, 20.451], [-14.699, -0.076, 22.013], [-14.697, -0.076, 18.896], [-16.284, 0.84, 20.449], [-16.285, 2.669, 22.011], [-16.284, 2.669, 18.883], [-17.871, 3.582, 20.448], [-17.873, 5.412, 22.013], [-17.875, 5.414, 18.896], [-19.457, 6.332, 20.45], [-19.454, 8.162, 22.011], [-19.449, 8.163, 18.888], [-9.945, -4.648, 20.447], [-9.949, -2.819, 22.011], [-9.949, -2.815, 18.884], [-11.534, -1.907, 20.447], [-11.53, -0.077, 22.01], [-11.531, -0.079, 18.882], [-13.113, 0.84, 20.449], [-13.116, 2.67, 22.011], [-13.115, 2.671, 18.883], [-14.701, 3.583, 20.448], [-14.701, 5.413, 22.012], [-14.704, 5.412, 18.884], [-16.286, 6.327, 20.45], [-16.283, 8.158, 22.011], [-16.282, 8.155, 18.887], [-17.866, 9.074, 20.448], [-17.87, 10.903, 22.011], [-17.871, 10.903, 18.881], [-9.946, 0.839, 20.446], [-9.949, 2.667, 22.011], [-9.952, 2.67, 18.885], [-11.533, 3.587, 20.449], [-11.533, 5.417, 22.013], [-11.532, 5.42, 18.894], [-13.119, 6.331, 20.448], [-13.116, 8.16, 22.01], [-13.115, 8.161, 18.882], [-8.363, 3.58, 20.449], [-8.36, 5.411, 22.012], [-8.364, 5.408, 18.892], [-8.317, 6.193, 15.552], [-8.71, 2.754, 15.561], [-5.546, 4.122, 15.564], [-9.118, -0.682, 15.556], [-5.946, 0.699, 15.561], [-2.764, 2.062, 15.557], [-9.506, -4.114, 15.564], [-6.332, -2.736, 15.548], [-3.167, -1.361, 15.562], [-0.006, 0.009, 15.559], [-6.734, -6.17, 15.562], [-3.564, -4.794, 15.568], [-0.394, -3.43, 15.55], [-3.965, -8.225, 15.546], [-0.79, -6.851, 15.561], [-1.181, -10.28, 15.561], [-7.527, 4.352, 14.172], [-7.922, 0.925, 14.172], [-4.753, 2.3, 14.175], [-8.321, -2.504, 14.175], [-5.148, -1.133, 14.172], [-1.978, 0.237, 14.154], [-8.715, -5.934, 14.158], [-5.544, -4.571, 14.172], [-2.382, -3.19, 14.174], [-10.297, 6.415, 14.177], [-5.944, -7.994, 14.168], [-2.767, -6.62, 14.172], [-10.697, 2.983, 14.166], [-3.17, -10.057, 14.176], [-11.095, -0.448, 14.16], [-11.488, -3.879, 14.178], [-7.92, -7.771, 12.781], [-6.733, 2.525, 12.783], [-5.15, -9.83, 12.784], [-7.13, -0.905, 12.785], [-3.964, 0.467, 12.782], [-2.372, -11.884, 12.782], [-7.525, -4.337, 12.782], [-4.353, -2.966, 12.783], [-1.187, -1.594, 12.782], [-10.698, -5.707, 12.782], [-4.753, -6.392, 12.782], [-1.586, -5.024, 12.782], [-9.505, 4.584, 12.783], [-1.98, -8.454, 12.782], [-9.901, 1.154, 12.781], [-10.299, -2.282, 12.782], [-8.32, 6.176, 9.814], [-8.716, 2.745, 9.814], [-5.547, 4.117, 9.814], [-9.112, -0.686, 9.814], [-5.943, 0.686, 9.814], [-2.773, 2.059, 9.814], [-9.509, -4.117, 9.814], [-6.339, -2.745, 9.814], [-3.17, -1.372, 9.814], [0.0, 0.0, 9.814], [-6.735, -6.176, 9.814], [-3.566, -4.804, 9.814], [-0.396, -3.431, 9.814], [-3.962, -8.235, 9.814], [-0.792, -6.862, 9.814], [-1.189, -10.293, 9.814], [-7.528, 4.346, 8.427], [-7.924, 0.915, 8.427], [-4.754, 2.287, 8.427], [-8.32, -2.516, 8.427], [-5.15, -1.144, 8.427], [-1.981, 0.229, 8.427], [-8.716, -5.947, 8.427], [-5.547, -4.575, 8.427], [-2.377, -3.202, 8.427], [-10.301, 6.405, 8.427], [-5.943, -8.006, 8.427], [-2.773, -6.634, 8.427], [-10.697, 2.974, 8.427], [-3.17, -10.065, 8.427], [-11.093, -0.458, 8.427], [-11.49, -3.889, 8.427], [-7.924, -7.777, 7.038], [-6.735, 2.516, 7.038], [-5.15, -9.836, 7.038], [-7.132, -0.915, 7.038], [-3.962, 0.458, 7.038], [-2.377, -11.895, 7.038], [-7.528, -4.346, 7.038], [-4.358, -2.974, 7.038], [-1.189, -1.601, 7.038], [-10.697, -5.719, 7.038], [-4.754, -6.405, 7.038], [-1.585, -5.032, 7.038], [-9.509, 4.575, 7.038], [-1.981, -8.464, 7.038], [-9.905, 1.144, 7.038], [-10.301, -2.287, 7.038]]}}, {"contact_thickness": "2 layers", "contact_strains": [-0.0327, -0.0327], "area_A2": 113.1, "weight": 0.281, "values": {"electron_barrier_eV": 1.88, "hole_barrier_eV": 0.186, "work_function_of_slab_underside_eV": 5.901, "vacuum_level_change_on_adding_sheet_eV": -0.188, "rigid_work_of_separation_J_per_m2": 0.293, "spacing_between_outer_planes_A": 3.306}, "largest_force_eV_per_A": 0.004, "structure_from_learned_potential": {"cell_A": [[-3.17, 10.98, 0.0], [-7.924, -8.235, 0.0], [0.0, 0.0, 29.589]], "symbols": ["W", "S", "S", "W", "S", "S", "W", "S", "S", "W", "S", "S", "W", "S", "S", "W", "S", "S", "W", "S", "S", "W", "S", "S", "W", "S", "S", "W", "S", "S", "W", "S", "S", "W", "S", "S", "W", "S", "S", "S", "S", "S", "S", "S", "S", "S", "S", "S", "S", "S", "S", "Ti", "Ti", "Ti", "Ti", "Ti", "Ti", "Ti", "Ti", "Ti", "Ti", "Ti", "Ti", "S", "S", "S", "S", "S", "S", "S", "S", "S", "S", "S", "S", "S", "S", "S", "S", "S", "S", "S", "S", "S", "S", "S", "S", "Ti", "Ti", "Ti", "Ti", "Ti", "Ti", "Ti", "Ti", "Ti", "Ti", "Ti", "Ti", "S", "S", "S", "S", "S", "S", "S", "S", "S", "S", "S", "S"], "positions_A": [[-6.602, -5.185, 21.021], [-6.598, -3.354, 22.582], [-6.598, -3.358, 19.456], [-8.184, -2.444, 21.022], [-8.18, -0.611, 22.583], [-8.182, -0.618, 19.457], [-9.764, 0.304, 21.024], [-9.767, 2.136, 22.584], [-9.764, 2.133, 19.457], [-5.015, -2.438, 21.018], [-5.016, -0.609, 22.579], [-5.013, -0.61, 19.452], [-6.6, 0.304, 21.017], [-6.603, 2.134, 22.582], [-6.603, 2.138, 19.457], [-8.185, 3.052, 21.021], [-8.187, 4.882, 22.585], [-8.184, 4.886, 19.459], [-3.431, 0.304, 21.018], [-3.434, 2.132, 22.585], [-3.436, 2.135, 19.46], [-5.019, 3.049, 21.024], [-5.018, 4.88, 22.589], [-5.017, 4.884, 19.47], [-6.602, 5.799, 21.026], [-6.6, 7.631, 22.585], [-6.591, 7.63, 19.461], [-0.258, 0.304, 21.022], [-0.26, 2.134, 22.585], [-0.262, 2.132, 19.458], [-1.848, 3.044, 21.025], [-1.844, 4.876, 22.588], [-1.849, 4.871, 19.466], [-3.43, 5.792, 21.03], [-3.427, 7.627, 22.589], [-3.421, 7.62, 19.468], [-5.011, 8.541, 21.025], [-5.014, 10.372, 22.584], [-5.007, 10.368, 19.457], [-0.003, 0.015, 16.091], [-1.584, 5.515, 16.076], [-2.37, 2.307, 16.085], [-3.172, -0.904, 16.087], [-3.963, -4.111, 16.08], [-3.97, 7.791, 16.073], [-4.747, 4.587, 16.069], [-5.539, 1.387, 16.085], [-6.34, -1.813, 16.088], [-7.129, -5.015, 16.092], [-7.918, 3.67, 16.088], [-8.719, 0.477, 16.086], [-1.845, 0.473, 14.633], [-3.43, 5.964, 14.616], [-4.218, 2.759, 14.623], [-5.015, -0.443, 14.63], [-5.809, -3.646, 14.63], [-2.642, -2.731, 14.623], [-6.601, 5.044, 14.623], [-7.392, 1.845, 14.63], [-8.185, -1.353, 14.627], [-1.05, 3.677, 14.63], [-6.6, -6.848, 14.636], [-2.641, 9.168, 14.628], [-1.322, -1.354, 13.173], [-2.9, 4.13, 13.168], [-3.694, 0.927, 13.173], [-4.494, -2.273, 13.172], [-5.286, -5.477, 13.175], [-5.286, 6.419, 13.166], [-6.074, 3.214, 13.17], [-6.866, 0.017, 13.173], [-7.658, -3.186, 13.174], [-0.525, 1.844, 13.178], [-9.245, 2.305, 13.176], [-2.111, 7.34, 13.168], [0.0, 0.0, 9.913], [-1.585, 5.49, 9.913], [-2.377, 2.287, 9.913], [-3.17, -0.915, 9.913], [-3.962, -4.117, 9.913], [-3.962, 7.777, 9.913], [-4.754, 4.575, 9.913], [-5.547, 1.372, 9.913], [-6.339, -1.83, 9.913], [-7.132, -5.032, 9.913], [-7.924, 3.66, 9.913], [-8.716, 0.458, 9.913], [-1.849, 0.458, 8.459], [-3.434, 5.947, 8.459], [-4.226, 2.745, 8.459], [-5.018, -0.458, 8.459], [-5.811, -3.66, 8.459], [-2.641, -2.745, 8.459], [-6.603, 5.032, 8.459], [-7.396, 1.83, 8.459], [-8.188, -1.372, 8.459], [-1.056, 3.66, 8.459], [-6.603, -6.862, 8.459], [-2.641, 9.15, 8.459], [-1.321, -1.372, 7.0], [-2.905, 4.117, 7.0], [-3.698, 0.915, 7.0], [-4.49, -2.287, 7.0], [-5.283, -5.49, 7.0], [-5.283, 6.405, 7.0], [-6.075, 3.202, 7.0], [-6.867, 0.0, 7.0], [-7.66, -3.202, 7.0], [-0.528, 1.83, 7.0], [-9.244, 2.287, 7.0], [-2.113, 7.32, 7.0]]}, "structure_after_dft": {"cell_A": [[-3.17, 10.98, 0.0], [-7.924, -8.235, 0.0], [0.0, 0.0, 29.589]], "symbols": ["W", "S", "S", "W", "S", "S", "W", "S", "S", "W", "S", "S", "W", "S", "S", "W", "S", "S", "W", "S", "S", "W", "S", "S", "W", "S", "S", "W", "S", "S", "W", "S", "S", "W", "S", "S", "W", "S", "S", "S", "S", "S", "S", "S", "S", "S", "S", "S", "S", "S", "S", "Ti", "Ti", "Ti", "Ti", "Ti", "Ti", "Ti", "Ti", "Ti", "Ti", "Ti", "Ti", "S", "S", "S", "S", "S", "S", "S", "S", "S", "S", "S", "S", "S", "S", "S", "S", "S", "S", "S", "S", "S", "S", "S", "S", "Ti", "Ti", "Ti", "Ti", "Ti", "Ti", "Ti", "Ti", "Ti", "Ti", "Ti", "Ti", "S", "S", "S", "S", "S", "S", "S", "S", "S", "S", "S", "S"], "positions_A": [[-6.6, -5.183, 20.867], [-6.596, -3.354, 22.43], [-6.6, -3.355, 19.303], [-8.182, -2.442, 20.871], [-8.177, -0.61, 22.432], [-8.181, -0.615, 19.306], [-9.761, 0.306, 20.872], [-9.764, 2.138, 22.431], [-9.762, 2.135, 19.303], [-5.013, -2.437, 20.866], [-5.013, -0.608, 22.428], [-5.012, -0.608, 19.299], [-6.597, 0.307, 20.864], [-6.601, 2.135, 22.431], [-6.6, 2.142, 19.305], [-8.183, 3.055, 20.868], [-8.187, 4.884, 22.433], [-8.182, 4.89, 19.306], [-3.428, 0.305, 20.866], [-3.431, 2.131, 22.434], [-3.435, 2.137, 19.309], [-5.016, 3.052, 20.874], [-5.017, 4.881, 22.442], [-5.015, 4.888, 19.323], [-6.6, 5.802, 20.876], [-6.599, 7.633, 22.435], [-6.59, 7.631, 19.312], [-0.256, 0.305, 20.867], [-0.258, 2.133, 22.431], [-0.263, 2.134, 19.303], [-1.846, 3.046, 20.873], [-1.84, 4.876, 22.439], [-1.85, 4.874, 19.318], [-3.427, 5.795, 20.883], [-3.423, 7.629, 22.44], [-3.42, 7.622, 19.32], [-5.008, 8.543, 20.874], [-5.011, 10.374, 22.432], [-5.007, 10.369, 19.305], [-0.005, 0.006, 16.018], [-1.584, 5.508, 15.992], [-2.371, 2.299, 16.004], [-3.175, -0.913, 16.005], [-3.964, -4.118, 15.998], [-3.971, 7.782, 15.99], [-4.747, 4.578, 15.985], [-5.539, 1.376, 16.003], [-6.34, -1.819, 16.005], [-7.129, -5.021, 16.016], [-7.917, 3.66, 16.012], [-8.719, 0.468, 16.005], [-1.848, 0.463, 14.558], [-3.433, 5.955, 14.537], [-4.221, 2.749, 14.543], [-5.018, -0.452, 14.546], [-5.812, -3.654, 14.552], [-2.645, -2.74, 14.543], [-6.603, 5.035, 14.547], [-7.393, 1.837, 14.553], [-8.187, -1.362, 14.545], [-1.053, 3.669, 14.553], [-6.603, -6.856, 14.568], [-2.642, 9.159, 14.554], [-1.321, -1.361, 13.1], [-2.898, 4.121, 13.093], [-3.692, 0.919, 13.098], [-4.494, -2.282, 13.096], [-5.288, -5.488, 13.104], [-5.287, 6.41, 13.09], [-6.075, 3.204, 13.096], [-6.866, 0.009, 13.096], [-7.657, -3.196, 13.099], [-0.523, 1.835, 13.109], [-9.246, 2.298, 13.107], [-2.112, 7.334, 13.093], [0.0, 0.0, 10.153], [-1.585, 5.49, 10.153], [-2.377, 2.287, 10.153], [-3.17, -0.915, 10.153], [-3.962, -4.117, 10.153], [-3.962, 7.777, 10.153], [-4.754, 4.575, 10.153], [-5.547, 1.372, 10.153], [-6.339, -1.83, 10.153], [-7.132, -5.032, 10.153], [-7.924, 3.66, 10.153], [-8.716, 0.458, 10.153], [-1.849, 0.458, 8.704], [-3.434, 5.947, 8.704], [-4.226, 2.745, 8.704], [-5.018, -0.458, 8.704], [-5.811, -3.66, 8.704], [-2.641, -2.745, 8.704], [-6.603, 5.032, 8.704], [-7.396, 1.83, 8.704], [-8.188, -1.372, 8.704], [-1.056, 3.66, 8.704], [-6.603, -6.862, 8.704], [-2.641, 9.15, 8.704], [-1.321, -1.372, 7.248], [-2.905, 4.117, 7.248], [-3.698, 0.915, 7.248], [-4.49, -2.287, 7.248], [-5.283, -5.49, 7.248], [-5.283, 6.405, 7.248], [-6.075, 3.202, 7.248], [-6.867, 0.0, 7.248], [-7.66, -3.202, 7.248], [-0.528, 1.83, 7.248], [-9.244, 2.287, 7.248], [-2.113, 7.32, 7.248]]}}], "run_times": ["starting structure from the learned potential PET-MAD, 2 runs (111 to 153 atoms): 37 to 39 s each on 16 vCPUs (AMD EPYC).", "r²SCAN+rVV10 relaxation in our DFT code, 2 runs (111 to 153 atoms): 442 to 769 s each on 60 vCPUs (AMD EPYC, Intel Xeon).", "r²SCAN+rVV10 single point in our DFT code, 2 runs (111 to 153 atoms): 170 to 248 s each on 60 vCPUs (AMD EPYC).", "r²SCAN+rVV10 single points on the whole and its two parts in our DFT code, 2 runs (111 to 153 atoms): 74 to 162 s each on 60 vCPUs (AMD EPYC)."]}